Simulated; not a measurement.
{"material": "AlN with In on 8.33% of the cation sites and Y on 8.33% of the cation sites, stress-free", "wanted": "its permittivity, stiffness and piezoelectric constants", "series": ["AlN with 4 X on cation sites and 4 Y on cation sites, in a cell of 48 formula units, stress-free: the element X changes", "AlN with n In on cation sites and n Y on cation sites, in a cell of 48 formula units, stress-free: the number n changes", "AlN with 4 In on cation sites and 4 X on cation sites, in a cell of 48 formula units, stress-free: the element X changes"], "method": "Plane-wave PAW DFT in our DFT code, at 0 K, in a neutral periodic cell of 48 formula units, Al40In4Y4N48, with a smooth cutoff centred at 570 eV (510 in HSE06). Structures were searched with the learned potential PET-MAD, and relaxed on the forces of r²SCAN+rVV10. The cations are in one fixed quasi-random arrangement. The cell's a and c are relaxed, and it keeps its hexagonal shape. Values in r²SCAN, PBEsol, LDA and HSE06 are each relaxed again in that functional, on its own lattice. Gaps are between the last filled and the first empty level on four k-points that include Γ, after a search for lower electronic states. Optical permittivities and Born charges are by perturbation theory, on k-points that our DFT code refines. The ions' harmonic response, the stiffness and the Berry phases are by finite differences on the k-point (¼, ¼, ¼), and in HSE06 on those four points.", "definitions": "Permittivities are relative and at fixed strain, stiffnesses are at fixed field, and piezoelectric constants are the proper ones. All are those of one domain, with no part from moving walls, hopping defects or a change of phase. Axis 3 is c, from a cation to the anion that it bonds along c, and the tensors are averaged about it. d33f = e33/C33 and e31f = e31 − e33·C13/C33 are a clamped film's, kt² = e33²/(e33² + ε₀·ε33·C33), and the sound speed is the longitudinal one at open circuit. The effective polar frequency is that at which one vibration with all the Born charges' strength would give the ions' part of the permittivity. The shifts are means along axis 3, for a field or a strain along it, and linearity is tested only there. Coordinations are Hoppe's effective ones.", "known_errors": ["Mean errors of r²SCAN+rVV10 against measurements at room temperature, with marks that were set beforehand: undoped wurtzites' stiffness, 5% on 15 values (mark 10%); undoped wurtzites' piezoelectric constants, 17% on 6 values (mark 20%); undoped wurtzites' static permittivity, 8% on 5 values (mark 15%); AlScN's stiffness, 5% on 14 values (mark 10%) and 8% on 6 changes with doping (mark 50%); AlScN's piezoelectric constants e, 10% on 11 values (mark 20%) and 22% on 2 changes with doping (mark 50%); AlScN's piezoelectric constants d, 13% on 7 values (mark 30%); d33 in wurtzite alloys other than AlScN, 57% on 4 values (mark 30%), which misses; their gain in d33, 37% on 6 changes with doping (mark 50%); AlN alloys' coupling, 36% on 7 values (mark 30%) and 65% on 2 changes with doping (mark 50%), which misses; AlN alloys' sound speed, 6% on 5 values (mark 7%) and 20% on 3 changes with doping (mark 50%); AlN alloys' static permittivity, 19% on 8 values (mark 20%); wurtzites' optical permittivity, 12% on 11 values (mark 10%) and 37% on 5 changes with doping (mark 50%), which misses.", "For AlN and its alloys alone, the sizes were off by these amounts: static permittivity −35 to +15% (9 values); constants e −13 to +24% (14 values); constants d −22 to +28% (9 values); coupling −4 to +94% (7 values); stiffness −16 to +14% (19 values); optical permittivity −6 to −3% (3 values).", "Most alloys' measured values are films' or resonators', and laboratories differ by up to about half, so that error may not all be the method's. Strained films, GaN's piezoelectric constants and hosts other than AlN, GaN and ZnO weren't checked against measurements.", "Against denser k-meshes, in three alloys, the semilocal permittivities, stiffnesses and e33 moved by 0.2% at most, and the shears' e by under 2%.", "In 8 polar cells VASP, along our DFT code's patterns of shifts, differed on average by 12.6% in the ions' part of ε33, 1.2% in e33 and 0.3% in C33.", "In 12 nitride alloys, the standard deviation between two or three quasi-random arrangements was 0 to 8% in e33, 1 to 12% in d33f and 0 to 5% in ε33."], "phases": {"wurtzite": {"static_permittivity_33": {"r²SCAN+rVV10": 10.44, "r²SCAN": 10.48, "PBEsol": 11.14, "LDA": 10.84, "HSE06": 10.37}, "static_permittivity_11": {"r²SCAN+rVV10": 8.79, "r²SCAN": 8.82, "PBEsol": 9.33, "LDA": 9.11, "HSE06": 8.67}, "optical_permittivity_33": {"r²SCAN+rVV10": 4.82, "r²SCAN": 4.81, "PBEsol": 5.28, "LDA": 5.17, "HSE06": 4.68}, "optical_permittivity_11": {"r²SCAN+rVV10": 4.67, "r²SCAN": 4.65, "PBEsol": 5.08, "LDA": 4.99, "HSE06": 4.52}, "e33_C_per_m2": {"r²SCAN+rVV10": 1.55, "r²SCAN": 1.5, "PBEsol": 1.61, "LDA": 1.67, "HSE06": 1.56}, "e31_C_per_m2": {"r²SCAN+rVV10": -0.63, "r²SCAN": -0.61, "PBEsol": -0.65, "LDA": -0.68, "HSE06": -0.63}, "e15_C_per_m2": {"r²SCAN+rVV10": -0.38, "r²SCAN": -0.36, "PBEsol": -0.39, "LDA": -0.41, "HSE06": -0.37}, "d33_pm_per_V": {"r²SCAN+rVV10": 6.8, "r²SCAN": 6.5, "PBEsol": 7.8, "LDA": 7.7, "HSE06": 6.9}, "d31_pm_per_V": {"r²SCAN+rVV10": -2.9, "r²SCAN": -2.8, "PBEsol": -3.3, "LDA": -3.3, "HSE06": -2.9}, "d15_pm_per_V": {"r²SCAN+rVV10": -3.9, "r²SCAN": -3.6, "PBEsol": -4.3, "LDA": -4.4, "HSE06": -3.7}, "d33f_pm_per_V": {"r²SCAN+rVV10": 4.77, "r²SCAN": 4.63, "PBEsol": 5.34, "LDA": 5.28, "HSE06": 4.83}, "e31f_C_per_m2": {"r²SCAN+rVV10": -1.16, "r²SCAN": -1.11, "PBEsol": -1.24, "LDA": -1.3, "HSE06": -1.17}, "thickness_coupling_kt2_percent": {"r²SCAN+rVV10": 7.4, "r²SCAN": 7.0, "PBEsol": 8.0, "LDA": 8.4, "HSE06": 7.6}, "C33_GPa": {"r²SCAN+rVV10": 326, "r²SCAN": 325, "PBEsol": 302, "LDA": 317, "HSE06": 324}, "C11_GPa": {"r²SCAN+rVV10": 340, "r²SCAN": 338, "PBEsol": 318, "LDA": 333, "HSE06": 341}, "C12_GPa": {"r²SCAN+rVV10": 139, "r²SCAN": 136, "PBEsol": 134, "LDA": 142, "HSE06": 138}, "C13_GPa": {"r²SCAN+rVV10": 112, "r²SCAN": 109, "PBEsol": 110, "LDA": 116, "HSE06": 113}, "C44_GPa": {"r²SCAN+rVV10": 98, "r²SCAN": 99, "PBEsol": 90, "LDA": 94, "HSE06": 100}, "sound_speed_along_c_km_per_s": {"r²SCAN+rVV10": 9.45, "r²SCAN": 9.43, "PBEsol": 9.15, "LDA": 9.28, "HSE06": 9.43}, "gap_eV": {"r²SCAN+rVV10": 3.5, "r²SCAN": 3.51, "PBEsol": 2.9, "LDA": 3.09, "HSE06": 4.34}, "lattice_constants_A": {"r²SCAN+rVV10": [3.197, 5.091], "r²SCAN": [3.202, 5.1], "PBEsol": [3.204, 5.097], "LDA": [3.178, 5.057], "HSE06": [3.198, 5.086]}, "what_explains_them_in_r²SCAN+rVV10": {"c_over_a": 1.592, "mean_u": 0.3834, "least_and_most_buckling_of_a_column_A": [0.3, 0.69], "volume_per_cation_site_A3": 22.53, "density_g_per_cm3": 3.94, "by_element": {"Al": {"coordination": 4.0, "bond_A": 1.904, "bader_charge_e": 2.49, "born_charge_11_33_e": [2.57, 2.69], "shift_against_N_pm_per_MV_per_cm": 0.23, "shift_against_N_pm_per_percent_of_strain": 0.83}, "In": {"coordination": 4.0, "bond_A": 2.127, "bader_charge_e": 1.55, "born_charge_11_33_e": [2.68, 2.9], "shift_against_N_pm_per_MV_per_cm": 0.33, "shift_against_N_pm_per_percent_of_strain": 1.82}, "Y": {"coordination": 4.0, "bond_A": 2.193, "bader_charge_e": 1.96, "born_charge_11_33_e": [3.18, 3.4], "shift_against_N_pm_per_MV_per_cm": 0.37, "shift_against_N_pm_per_percent_of_strain": 2.25}, "N": {"coordination": 3.7, "bond_A": 1.921, "bader_charge_e": -2.37, "born_charge_11_33_e": [-2.63, -2.77]}}, "largest_shear_stress_that_the_held_shape_leaves_GPa": 0.3, "effective_polar_frequency_11_33_per_cm": [615, 554], "ions'_part_of_the_permittivity_33": {"linear": 5.62, "between fields of ±1 MV/cm": 5.61}, "with_the_ions_clamped": {"e33_C_per_m2": -0.51, "C33_GPa": 427}, "ions'_part_of_e33_C_per_m2": {"linear": 2.07, "between strains of ±0.5%": 2.07}}}}, "changes": {"from": "AlN, stress-free", "the wurtzite phase's static permittivity along c": {"r²SCAN+rVV10": 1.29, "r²SCAN": 1.31, "PBEsol": 1.35, "LDA": 1.31, "HSE06": 1.22, "methods_agree_on_the_sign": "yes"}, "the wurtzite phase's e33, in C/m²": {"r²SCAN+rVV10": 0.04, "r²SCAN": 0.04, "PBEsol": 0.02, "LDA": 0.03, "HSE06": 0.03, "methods_agree_on_the_sign": "yes"}, "the wurtzite phase's d33 with its plane clamped, in pm/V": {"r²SCAN+rVV10": 0.85, "r²SCAN": 0.82, "PBEsol": 0.86, "LDA": 0.85, "HSE06": 0.81, "methods_agree_on_the_sign": "yes"}, "the wurtzite phase's thickness coupling kt², in %": {"r²SCAN+rVV10": 0.6, "r²SCAN": 0.6, "PBEsol": 0.4, "LDA": 0.5, "HSE06": 0.5, "methods_agree_on_the_sign": "yes"}, "the wurtzite phase's C33, in GPa": {"r²SCAN+rVV10": -58, "r²SCAN": -59, "PBEsol": -52, "LDA": -54, "HSE06": -57, "methods_agree_on_the_sign": "yes"}}, "r²SCAN+rVV10_structure_of_the_wurtzite_phase": {"cell_A": [[9.592, 0.0, 0.0], [0.0, 11.075, 0.0], [0.0, 0.0, 10.182]], "fractional_positions": {"Al": "0.0016 0.0011 0.9994; 0.1632 0.2467 0.9988; 0.9976 0.1612 0.2484; 0.1631 0.4080 0.2448; 0.9940 0.0003 0.5002; 0.1561 0.2489 0.4977; 0.9986 0.1655 0.7494; 0.1595 0.4101 0.7557; 0.0080 0.5048 0.9950; 0.1575 0.7565 0.0006; 0.0041 0.6765 0.2478; 0.1597 0.9259 0.2465; 0.9955 0.4997 0.5078; 0.1584 0.7576 0.5008; 0.9973 0.6683 0.7500; 0.1595 0.9217 0.7533; 0.3291 0.0009 0.0002; 0.5001 0.2477 0.0040; 0.3298 0.1714 0.2454; 0.5078 0.3999 0.2468; 0.5078 0.2442 0.4948; 0.3299 0.1635 0.7525; 0.3306 0.4880 0.0096; 0.4990 0.7549 0.9956; 0.4998 0.9273 0.2524; 0.5048 0.7559 0.5107; 0.5004 0.9215 0.7507; 0.8344 0.2482 0.9945; 0.6705 0.1602 0.2542; 0.6738 0.9978 0.5005; 0.8335 0.2486 0.5075; 0.6684 0.1635 0.7460; 0.8387 0.4167 0.7533; 0.6654 0.4990 0.9964; 0.8416 0.7513 0.9953; 0.8410 0.9195 0.2528; 0.6748 0.4985 0.5124; 0.8352 0.7493 0.5080; 0.6732 0.6713 0.7525; 0.8377 0.9166 0.7469", "In": "0.3304 0.0035 0.4970; 0.5022 0.4065 0.7523; 0.3273 0.6710 0.7560; 0.6686 0.0000 0.0006", "Y": "0.3263 0.6699 0.2327; 0.3323 0.4931 0.4857; 0.8445 0.4133 0.2477; 0.6675 0.6744 0.2491", "N": "0.9983 0.0039 0.1871; 0.1584 0.2452 0.1862; 0.9943 0.1634 0.4396; 0.1343 0.4053 0.4288; 0.9983 0.0036 0.6880; 0.1638 0.2469 0.6893; 0.9997 0.1650 0.9367; 0.1657 0.4111 0.9427; 0.0293 0.5188 0.1786; 0.1459 0.7716 0.1823; 0.9978 0.6646 0.4404; 0.1464 0.9156 0.4322; 0.0023 0.5012 0.6965; 0.1466 0.7629 0.6876; 0.0026 0.6671 0.9350; 0.1651 0.9196 0.9406; 0.3301 0.0060 0.1936; 0.5049 0.2367 0.1908; 0.3302 0.1890 0.4318; 0.5318 0.4038 0.4352; 0.3288 0.9985 0.7058; 0.4984 0.2267 0.6804; 0.3325 0.1678 0.9424; 0.4979 0.4135 0.9586; 0.3367 0.4685 0.2004; 0.4994 0.7795 0.1741; 0.3329 0.6914 0.4553; 0.5168 0.9134 0.4386; 0.3152 0.4899 0.6984; 0.5144 0.7594 0.6964; 0.3283 0.6617 0.9735; 0.4834 0.9140 0.9334; 0.6714 0.9979 0.2092; 0.8324 0.2273 0.1800; 0.6733 0.1622 0.4431; 0.8344 0.4150 0.4660; 0.6707 0.9984 0.6919; 0.8338 0.2497 0.6951; 0.6650 0.1823 0.9306; 0.8387 0.4181 0.9466; 0.6519 0.4906 0.1776; 0.8534 0.7632 0.1803; 0.6673 0.6648 0.4672; 0.8350 0.9122 0.4431; 0.6815 0.5071 0.6991; 0.8363 0.7518 0.6940; 0.6683 0.6691 0.9446; 0.8505 0.9111 0.9317"}}, "run_times": ["one phase's search with PET-MAD, and its r²SCAN+rVV10 relaxations in our DFT code, 2 runs (96 atoms): 123 to 137 s each on 8 vCPUs (AMD EPYC, Intel Xeon).", "r²SCAN+rVV10 relaxations and responses to fields and strains, for 1 phase, in our DFT code (96 atoms): 1,825 s on 16 vCPUs (Intel Xeon).", "the phases relaxed again in r²SCAN, in our DFT code, with steps from PET-MAD (96 atoms): 50 s on 8 vCPUs (Intel Xeon).", "r²SCAN relaxations and responses to fields and strains, for 1 phase, in our DFT code (96 atoms): 875 s on 16 vCPUs (AMD EPYC 9755).", "the phases relaxed again in PBEsol, in our DFT code, with steps from PET-MAD (96 atoms): 29 s on 8 vCPUs (Intel Xeon).", "PBEsol relaxations and responses to fields and strains, for 1 phase, in our DFT code (96 atoms): 403 s on 16 vCPUs (Intel Xeon 6975P-C).", "the phases relaxed again in LDA, in our DFT code, with steps from PET-MAD (96 atoms): 46 s on 8 vCPUs (AMD EPYC).", "LDA relaxations and responses to fields and strains, for 1 phase, in our DFT code (96 atoms): 265 s on 16 vCPUs (AMD EPYC).", "HSE06 relaxations and responses to fields and strains, for 1 phase, in our DFT code (96 atoms): 5,734 s on 16 vCPUs (Intel Xeon)."]}